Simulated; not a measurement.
{"formula": "CuWO4", "space_group": "P2/c", "property": "vacancy", "of": {"defect": "Cu vacancy", "charge": 0}, "method": {"name": "r²SCAN supercell, relaxed in a fixed cell", "program": "dft", "known_error": "In 25 pure metals the vacancy's energy was 0.3 eV from the measured one on average and up to 1.1 eV off, and five vacancies other than O's in compounds with a gap were 0.2 to 1.1 eV too low; no alloy or metallic compound was checked, and of magnetic compounds only two oxides, whose O vacancies were 0.3 and 0.9 eV too high."}, "notes": ["It is in an antiferromagnetic supercell of 96 atoms that repeats every 10.1 Å.", "In the compound the chemical potential of Cu is at most its element's, and wherever it is lower, the vacancy costs less by as much.", "Only the neutral defect was calculated, though in a crystal with a gap a charged one may cost less.", "The values leave out spin–orbit coupling.", "The remaining notes are on the crystal's structure and ground state.", "r²SCAN can choose the wrong magnetic order, or give one to a crystal that really has none."], "caution": "Some of these results are doubtful; see the notes after them.", "structure": {"cell": {"a": 4.684, "b": 5.508, "c": 5.075, "beta": 95.3}, "sites": [["Cu", "2e", 0, 0.1641, 0.25], ["W", "2f", 0.5, 0.6853, 0.25], ["O", "4g", 0.2495, 0.1089, 0.8691], ["O", "4g", 0.2804, 0.3924, 0.4205]], "relaxed_in": "r²SCAN", "starting_structure": "a calculated one from the Materials Project"}, "values": {"formation_energy_with_its_atom_put_in_its_element_eV": 3.33, "the_same_with_no_atom_moved_eV": 4.41, "element_as": "fcc Cu (space group Fm-3m)", "change_of_net_moment_muB": null}, "ground_state": {"method": "r²SCAN", "program": "dft", "energy_above_hull_meV_per_atom": 16, "magnetic_order": "antiferromagnetic"}, "notes_on_the_results": {"notes": ["Relaxing moves the nearest atoms: 4 O by 0.09 Å outwards on average.", "It has a net moment of 0.74 μB. This cell's electrons don't divide between the spins in whole numbers, as a lone defect's would, so its moment is unsure. The crystal's gap in r²SCAN is 0.97 eV, and the vacancy leaves 2.0 holes in the valence band or near it. Further empty levels lie down to about 0.1 eV under the conduction band. Electrons or holes crowd the band of so small a cell, and an estimate of that, 0.03 eV, has been taken off the energy.", "Many real oxides, nitrides and halides trap a hole on one or two anions beside a cation's vacancy, and a functional without exact exchange tends to spread it. So such a vacancy's empty levels may lie much deeper in the gap, and nothing here shows that it is a shallow acceptor.", "A learned potential (PET-OMat) gave DFT its first guess. It also pushed the atoms around this vacancy to look for other minima, and the lowest that it reached in that way led DFT to a higher form. Four further starting structures for DFT had a new bond between two of the vacancy's anions. Those gave no clearly lower form. Also relaxed: the same site from a pushed guess, 0.44 eV higher (its largest move is Cu's 1.56 Å and its shortest new contact is Cu–O at 1.80 Å); the same site from a starting structure with bonded anions, 0.89 eV higher (its largest move is O's 0.63 Å and its shortest new contact is O–O at 1.41 Å); the same site from a starting structure with bonded anions, 1.58 eV higher (its largest move is O's 1.03 Å and its shortest new contact is O–O at 1.43 Å); the same site from a starting structure with bonded anions, 1.74 eV higher.", "The remaining notes are on the crystal's structure and ground state.", "Another structure of this formula, a measured one (COD 2101692) in space group P-1, lies 11 meV per atom below the crystal.", "Without a U, the gap in r²SCAN of a compound with moments on an open d shell can be several times too narrow."]}, "run_times": {"this_property": ["The learned potential PET-OMat, relaxations of a supercell with a vacancy (95 atoms, 1 defect position): 99 s on 16 vCPUs (Intel Xeon).", "r²SCAN relaxation in a fixed cell, 7 runs (8 k-points, spin-polarised): from 1.9 min (96 atoms, 5 steps) to 4.2 min (95 atoms, 11 steps) on 16 vCPUs (AMD EPYC), summing to 23 min.", "r²SCAN single point, 6 runs (spin-polarised): from 16 s (24 atoms, 160 k-points) to 5.2 min (95 atoms, 40 k-points) on 16 vCPUs (AMD EPYC), summing to 14 min.", "r²SCAN single point (24 atoms, 32 k-points, spin-polarised): 22 s on 4 vCPUs (AMD EPYC).", "Together these used 10 vCPU-hours.", "Its runs, timed or not, include those on the perfect crystal, but not any shared ones behind its element's energy."]}}